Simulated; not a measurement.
{"property": "hyperfine couplings of a paramagnetic defect, as ESR and ENDOR would see them", "host": "4H-SiC", "formula": "SiC", "defect": "Mg on a site of Si next to Mg on a site of Si", "symbol": "Mg_Si–Mg_Si", "charge": -1, "spin_S": "3/2", "lies_on": "the hexagonal site of Si and the quasi-cubic site of Si", "method": "Every coupling is calculated by DFT, and not measured, in the plane-wave PAW program VASP 6.6.1 (a patched build), with the tensors as in Szász, Hornos, Marsman and Gali (Phys. Rev. B 88, 075202). Each is under its method's name: the screened hybrid HSE06; DD-PBE0, an unscreened hybrid with a share of 1/ε∞ = 0.151 of exact exchange (with ε∞ from r²SCAN in our DFT code); the meta-GGA r²SCAN; or the GGA PBEsol. With less exact exchange a trapped carrier tends to spread further. The cell has 160 sites, on r²SCAN's lattice from our DFT code, with the Γ point alone, a cutoff of 405 eV and the PAW files C, Mg_pv and Si_GW. The starting structure and the spin came from an earlier search over sites, shapes and spins, in r²SCAN and HSE06 in our DFT code. HSE06 relaxed it at that spin, aiming at forces under 0.05 eV/Å. Each method was then made self-consistent at that one structure and spin, from HSE06's orbitals. To show the one k-point's error, which is probably smaller in the hybrids, PBEsol was also run on a 2×2×2 Monkhorst–Pack mesh. The contact term includes VASP's perturbative term for the core's polarisation at C, which VASP finds with a GGA's potential in every method. It leaves out the frozen core's polarisation at Mg and Si. The calculation is scalar-relativistic, with no spin–orbit coupling, and so has no g shift and no orbital term. It has no vibrations either. Nuclear spins, moments and abundances are from EasySpin's table, after Stone (IAEA INDC(NDS)-0658 and 0650).", "lab_check": "For nuclei other than transition-metal guests' own, the method passed its check against 73 measured couplings of 45 centres: HSE06's median error in a coupling's size was 7%, with 65 within 30%. DD-PBE0's was 7%, r²SCAN's 10% and PBEsol's 19%. HSE06's median error in 16 measured quadrupole couplings' sizes was 8%, and 58 of 71 centres had the point group of their source's model. Signs weren't checked, and many of the measured values were read from abstracts or from others' tables. Another 8 measured centres have no finished calculation.", "known_error": "In tests in HSE06 on a few centres, the largest coupling of the atom with the most spin changed by up to 7% in a cell twice as large (5 centres, in SiC, AlN, Si₃N₄ and HfO₂), by up to 3% with a higher cutoff and finer grids (9 centres), and by under 1% when relaxed further (10). In the first two of those tests, weaker couplings changed by up to 11% and 6%. All of those were at the Γ point. For five more centres in smaller cells of InGaZnO₄, In₂O₃ and ZnO, three of them at a mean-value point, the higher cutoff and finer grids changed none by over 4%. In narrower gaps the spin reaches further, and the errors are larger: for Se⁺ in Si, in PBEsol, 512 sites on a mesh changed the nearest Si's coupling by about 20%, and a weaker one by over a factor of two. Each PAW file was tested on a few small radicals or free ions, against all-electron X2C in PySCF in the same functional, with the coupling's operator by our own code. Each isotope below has VASP's error in a for the worst test with s-like spin, and for the worst with pure p or d spin, whose a comes from polarisation alone, where there was such a test. Those errors are percentages of the all-electron HSE06 value, and a positive one lies on the side away from zero. With p or d spin, much of r²SCAN's and PBEsol's difference from HSE06 in a is this error in the core's treatment, so b and the atoms' spins compare the functionals more fairly. The field gradients weren't tested in that way. Quadrupole couplings of B, Zn, Ga, Ge and In may be somewhat off. Searching 61 defects again, with three times the random moves, found a lower state at 7 of their 183 stable charges (4%).", "definitions": "Couplings are for H = S·A·I, with the state's whole spin S, and include the sign of the isotope's magnetic moment. The isotropic part a is the contact term. The axial part b is half of the dipolar principal value of largest size, so an axial tensor has a + 2b along its axis and a − b across it. At g = 2, 28.0 MHz splits a line by 1 mT. Vzz is the electric field gradient's principal value of largest size, and η is |Vxx − Vyy|/|Vzz|. In the methods other than HSE06, b and Vzz are from the principal values whose axes lie nearest to HSE06's. An atom's spin is the net spin, in electrons, of all the space that is nearer to it than to any other atom, so a vacancy's is shared among its neighbours. The parts by angular momentum are those within its PAW sphere, which misses much of a diffuse orbital and can take in some of a neighbour's. Places are in Å from the defect's middle. They and the axes are in the Cartesian frame of the primitive cell below. A small v is a vacancy.", "notes": ["Another state, with Sz = 1/2, was relaxed too, and in HSE06 lies 0.02 eV above this one. That one has opposed spins, and so is a mixture of spin states, whose own energies usually lie further apart."], "structure_in_HSE06": {"in_words": "One Mg lies on a 4-fold site of Si, with 4 C at 2.05 to 2.15 Å. One Mg lies on a 4-fold site of Si, with 4 C at 2.05 to 2.17 Å. Those two atoms are 3.08 Å apart.", "atoms_as_element_x_y_z_spin": ["Mg -0.75 0.45 -1.27 0.07", "Mg 0.75 -0.45 1.27 0.09", "C 0.75 -2.38 0.60 0.04", "C 0.93 1.43 -1.92 0.01", "C -1.00 0.56 0.80 0.64", "C 0.73 -0.41 3.36 0.12", "C -2.50 1.41 -1.90 0.18", "C -0.80 -1.60 -1.93 0.50", "C 2.52 0.59 0.57 0.55"]}, "spin_on_all_atoms_by_element": {"HSE06": {"C": 2.74, "Mg": 0.17, "Si": 0.09}, "DD-PBE0": {"C": 2.71, "Mg": 0.16, "Si": 0.12}, "r²SCAN": {"C": 2.76, "Mg": 0.16, "Si": 0.08}, "PBEsol": {"C": 2.65, "Mg": 0.14, "Si": 0.2}, "PBEsol on the mesh": {"C": 2.64, "Mg": 0.16, "Si": 0.21}}, "isotopes": {"²⁵Mg": {"I": "5/2", "γ/2π_MHz/T": -2.608, "Q_barn": 0.199, "natural_abundance_percent": 10.0, "tests_on_radicals": {"with s-like spin": {"all_electron_a_in_HSE06_MHz": -177, "VASP's_error_percent": {"HSE06": 0, "r²SCAN": -6, "PBEsol": 0}}, "VASP's_error_in_b_in_HSE06_percent": 1}}, "¹³C": {"I": "1/2", "γ/2π_MHz/T": 10.708, "natural_abundance_percent": 1.07, "tests_on_radicals": {"with s-like spin": {"all_electron_a_in_HSE06_MHz": 288, "VASP's_error_percent": {"HSE06": 1, "r²SCAN": 9, "PBEsol": 5}}, "with pure p spin": {"all_electron_a_in_HSE06_MHz": 83.2, "VASP's_error_percent": {"HSE06": 5, "r²SCAN": 40, "PBEsol": 19}}, "VASP's_error_in_b_in_HSE06_percent": 3}}, "²⁹Si": {"I": "1/2", "γ/2π_MHz/T": -8.465, "natural_abundance_percent": 4.6832, "tests_on_radicals": {"with s-like spin": {"all_electron_a_in_HSE06_MHz": -416, "VASP's_error_percent": {"HSE06": 1, "r²SCAN": -5, "PBEsol": 2}}, "with pure p spin": {"all_electron_a_in_HSE06_MHz": -145, "VASP's_error_percent": {"HSE06": 3, "r²SCAN": -15, "PBEsol": 8}}, "VASP's_error_in_b_in_HSE06_percent": -1}}}, "about_the_shells": "No symmetry was imposed on the runs. The approximate point group has those of the crystal's operations that keep the nearby atoms within 0.07 Å (0.2 Å in a flexible network, if its bonds match), and the main spins and their couplings within 15%, in HSE06 or on a mesh if one was run. Spins and tensors are averaged over it, since the supercell and its k-point often have less symmetry than the defect. Where they split like nuclei by more than that, the group found is too low. A shell is the nuclei of one element that lie about as far from the defect's middle and whose principal values match within about 5% of the largest, by symmetry or by chance. Its values are their mean, and its place, neighbours and axis are those of one of them. Only the defect's own atoms, those with the most spin and the most strongly coupled are given, and none that lies nearly as close to the defect's image in the next cell. The values are for one frozen structure, whose spin can be gathered on fewer atoms than ESR finds. A real centre that hops or tunnels between like distortions shows their average, and one on another of the host's sites may differ.", "approximate_point_group": "C1", "shells": [{"nucleus": "²⁵Mg", "count": 1, "role": "the defect's own", "place_Å": "-0.75 0.45 -1.27", "from_the_nearest_atom_with_the_most_spin_Å": 2.09, "neighbours": "4 C at 2.05 to 2.15 Å", "spin_on_each_atom": {"HSE06": 0.075, "DD-PBE0": 0.072, "r²SCAN": 0.07, "PBEsol": 0.066, "PBEsol on the mesh": 0.072}, "spin_in_its_sphere_in_HSE06": {"s": -0.004, "p": 0.024, "d": 0.011}, "isotropic_a_MHz": {"HSE06": 3.33, "DD-PBE0": 2.94, "r²SCAN": 2.21, "PBEsol": 1.46, "PBEsol on the mesh": 1.38}, "axial_b_MHz": {"HSE06": -0.97, "DD-PBE0": -0.9, "r²SCAN": -0.89, "PBEsol": -0.63, "PBEsol on the mesh": -0.64}, "principal_values_in_HSE06_MHz": [5.08, 3.54, 1.38], "axis_of_b_in_HSE06": "-0.18 0.86 0.49", "quadrupole_coupling_eQVzz/h_MHz": {"HSE06": -12.7, "DD-PBE0": -12.0, "r²SCAN": -11.7, "PBEsol": -9.41, "PBEsol on the mesh": -9.74}, "η_in_HSE06": 0.81}, {"nucleus": "²⁵Mg", "count": 1, "role": "the defect's own", "place_Å": "0.75 -0.45 1.27", "from_the_nearest_atom_with_the_most_spin_Å": 2.07, "neighbours": "4 C at 2.05 to 2.17 Å", "spin_on_each_atom": {"HSE06": 0.093, "DD-PBE0": 0.089, "r²SCAN": 0.088, "PBEsol": 0.08, "PBEsol on the mesh": 0.084}, "spin_in_its_sphere_in_HSE06": {"s": -0.002, "p": 0.029, "d": 0.013}, "isotropic_a_MHz": {"HSE06": 2.28, "DD-PBE0": 2.38, "r²SCAN": 1.72, "PBEsol": 1.24, "PBEsol on the mesh": 0.98}, "axial_b_MHz": {"HSE06": 1.03, "DD-PBE0": 0.95, "r²SCAN": 0.96, "PBEsol": 0.66, "PBEsol on the mesh": 0.69}, "principal_values_in_HSE06_MHz": [4.33, 2.13, 0.36], "quadrupole_coupling_eQVzz/h_MHz": {"HSE06": 13.3, "DD-PBE0": 12.0, "r²SCAN": 11.8, "PBEsol": 7.68, "PBEsol on the mesh": 8.92}, "η_in_HSE06": 0.95}, {"nucleus": "¹³C", "count": 1, "role": "the one with the most spin in HSE06", "place_Å": "-1.00 0.56 0.80", "neighbours": "2 Si at 1.80 Å and 2 Mg at 2.07 to 2.09 Å", "spin_on_each_atom": {"HSE06": 0.642, "DD-PBE0": 0.618, "r²SCAN": 0.636, "PBEsol": 0.561, "PBEsol on the mesh": 0.557}, "spin_in_its_sphere_in_HSE06": {"s": 0.018, "p": 0.341}, "isotropic_a_MHz": {"HSE06": 16.0, "DD-PBE0": 13.8, "r²SCAN": 31.3, "PBEsol": 12.6, "PBEsol on the mesh": 13.3}, "core's_part_of_a_in_HSE06_MHz": -23.1, "axial_b_MHz": {"HSE06": 17.8, "DD-PBE0": 16.8, "r²SCAN": 17.7, "PBEsol": 12.6, "PBEsol on the mesh": 12.7}, "principal_values_in_HSE06_MHz": [51.6, -3.63, 0.09], "axis_of_b_in_HSE06": "0.56 -0.32 0.77"}, {"nucleus": "¹³C", "count": 1, "place_Å": "2.52 0.59 0.57", "from_the_nearest_atom_with_the_most_spin_Å": 3.52, "neighbours": "3 Si at 1.85 to 1.87 Å and 1 Mg at 2.17 Å", "spin_on_each_atom": {"HSE06": 0.551, "DD-PBE0": 0.499, "r²SCAN": 0.501, "PBEsol": 0.343, "PBEsol on the mesh": 0.379}, "spin_in_its_sphere_in_HSE06": {"s": 0.017, "p": 0.294}, "isotropic_a_MHz": {"HSE06": 15.5, "DD-PBE0": 12.6, "r²SCAN": 25.9, "PBEsol": 7.55, "PBEsol on the mesh": 8.67}, "core's_part_of_a_in_HSE06_MHz": -20.1, "axial_b_MHz": {"HSE06": 17.4, "DD-PBE0": 15.9, "r²SCAN": 16.4, "PBEsol": 10.6, "PBEsol on the mesh": 11.8}, "principal_values_in_HSE06_MHz": [50.3, -1.96, -1.74], "axis_of_b_in_HSE06": "0.82 0.48 -0.31"}, {"nucleus": "¹³C", "count": 1, "place_Å": "-0.80 -1.60 -1.93", "from_the_nearest_atom_with_the_most_spin_Å": 3.49, "neighbours": "3 Si at 1.85 to 1.86 Å and 1 Mg at 2.15 Å", "spin_on_each_atom": {"HSE06": 0.496, "DD-PBE0": 0.445, "r²SCAN": 0.442, "PBEsol": 0.317, "PBEsol on the mesh": 0.346}, "spin_in_its_sphere_in_HSE06": {"s": 0.015, "p": 0.267}, "isotropic_a_MHz": {"HSE06": 14.6, "DD-PBE0": 11.8, "r²SCAN": 22.2, "PBEsol": 7.34, "PBEsol on the mesh": 8.02}, "core's_part_of_a_in_HSE06_MHz": -18.2, "axial_b_MHz": {"HSE06": 15.8, "DD-PBE0": 14.2, "r²SCAN": 14.5, "PBEsol": 9.82, "PBEsol on the mesh": 10.7}, "principal_values_in_HSE06_MHz": [46.2, -1.29, -1.0], "axis_of_b_in_HSE06": "-0.07 0.95 0.30"}, {"nucleus": "¹³C", "count": 1, "place_Å": "-2.50 1.41 -1.90", "from_the_nearest_atom_with_the_most_spin_Å": 3.21, "neighbours": "3 Si at 1.82 to 1.84 Å and 1 Mg at 2.10 Å", "spin_on_each_atom": {"HSE06": 0.183, "DD-PBE0": 0.19, "r²SCAN": 0.183, "PBEsol": 0.185, "PBEsol on the mesh": 0.178}, "spin_in_its_sphere_in_HSE06": {"s": 0.007, "p": 0.104}, "isotropic_a_MHz": {"HSE06": 9.31, "DD-PBE0": 8.2, "r²SCAN": 11.8, "PBEsol": 6.51, "PBEsol on the mesh": 6.96}, "core's_part_of_a_in_HSE06_MHz": -7.09, "axial_b_MHz": {"HSE06": 5.8, "DD-PBE0": 5.93, "r²SCAN": 5.74, "PBEsol": 5.27, "PBEsol on the mesh": 5.26}, "principal_values_in_HSE06_MHz": [20.9, 4.02, 3.0], "axis_of_b_in_HSE06": "0.71 -0.62 0.32"}, {"nucleus": "¹³C", "count": 1, "place_Å": "0.73 -0.41 3.36", "from_the_nearest_atom_with_the_most_spin_Å": 3.24, "neighbours": "3 Si at 1.82 to 1.84 Å and 1 Mg at 2.09 Å", "spin_on_each_atom": {"HSE06": 0.122, "DD-PBE0": 0.132, "r²SCAN": 0.128, "PBEsol": 0.153, "PBEsol on the mesh": 0.156}, "spin_in_its_sphere_in_HSE06": {"s": 0.006, "p": 0.068}, "isotropic_a_MHz": {"HSE06": 8.96, "DD-PBE0": 8.07, "r²SCAN": 10.3, "PBEsol": 7.06, "PBEsol on the mesh": 7.83}, "core's_part_of_a_in_HSE06_MHz": -4.58, "axial_b_MHz": {"HSE06": 3.69, "DD-PBE0": 3.92, "r²SCAN": 3.84, "PBEsol": 4.24, "PBEsol on the mesh": 4.47}, "principal_values_in_HSE06_MHz": [16.3, 5.83, 4.71], "axis_of_b_in_HSE06": "0.02 -0.18 0.98"}, {"nucleus": "²⁹Si", "count": 1, "place_Å": "0.78 -2.26 -1.21", "from_the_nearest_atom_with_the_most_spin_Å": 3.89, "neighbours": "4 C at 1.81 to 1.89 Å", "spin_on_each_atom": {"HSE06": 0.003, "DD-PBE0": 0.006, "r²SCAN": 0.002, "PBEsol": 0.011, "PBEsol on the mesh": 0.01}, "spin_in_its_sphere_in_HSE06": {"s": -0.004, "p": -0.005, "d": 0.011}, "isotropic_a_MHz": {"HSE06": 11.3, "DD-PBE0": 10.0, "r²SCAN": 10.4, "PBEsol": 6.85, "PBEsol on the mesh": 6.53}, "axial_b_MHz": {"HSE06": -0.45, "DD-PBE0": -0.47, "r²SCAN": -0.47, "PBEsol": -0.41, "PBEsol on the mesh": -0.34}, "principal_values_in_HSE06_MHz": [11.9, 11.6, 10.4], "axis_of_b_in_HSE06": "-0.65 0.76 0.06"}], "zero_field_splitting": {"about": "It's for H = D(Sz² − S(S+1)/3) + E(Sx² − Sy²), and has only the electrons' magnetic dipole interaction, in one spin-polarised determinant. That leaves out spin–orbit coupling, which matters beside heavier atoms, or where two spins share one atom or a diatomic. It isn't corrected for spin contamination, which can change it by tens of per cent. A D or an E under about 150 MHz can be wholly the supercell's, and where E is near D/3, D's sign means little. Unless symmetry makes it zero, a small E beside a large D is rough, and is given only as a bound. It missed its check against 8 measured centres in diamond, SiC and h-BN: HSE06's median error in D's size was 42%, with 6 too large, and PBEsol's was 23%.", "D_MHz": {"HSE06": 457, "DD-PBE0": 504, "r²SCAN": 533, "PBEsol": 609}, "size_of_E_MHz": {"HSE06": 117, "DD-PBE0": 123, "r²SCAN": 144, "PBEsol": 113}, "axis_in_HSE06": "0.32 0.94 -0.14"}, "agreement_between_methods": {"about": "Each is against HSE06. The overlap is 1 − Σ|s − s′|/Σ(|s| + |s′|) over all atoms, and is 1 where their spins are the same. The counts and the mean are over the shells above that have a principal value of 5 MHz or more in HSE06, and the mean is of the changes' sizes, in the principal value whose axis lies nearest to that of HSE06's largest.", "DD-PBE0": {"overlap_of_the_atoms'_spins": 0.96, "shells_with_the_same_sign_of_a": "7 of 7", "same_strongest_shell": true, "mean_change_in_the_largest_principal_value_percent": 9}, "r²SCAN": {"overlap_of_the_atoms'_spins": 0.95, "shells_with_the_same_sign_of_a": "7 of 7", "same_strongest_shell": true, "mean_change_in_the_largest_principal_value_percent": 16}, "PBEsol": {"overlap_of_the_atoms'_spins": 0.83, "shells_with_the_same_sign_of_a": "7 of 7", "same_strongest_shell": true, "mean_change_in_the_largest_principal_value_percent": 32}}, "host_crystal": {"space_group": "P6_3mc", "primitive_cell_Å": ["3.0779 0.0000 0.0000", "-1.5390 2.6655 0.0000", "0.0000 0.0000 10.0772"], "supercell_matrix": [[0, 4, 0], [2, -1, -1], [-5, -2, 0]], "nearest_image_Å": 12.3}, "run_times": ["a rough start in PBEsol or PBEsol+U, an HSE06 relaxation, and the couplings in HSE06 and then in the three other methods, and in PBEsol on a mesh, in VASP (160 atoms): 7,970 s on 16 vCPUs (AMD EPYC).", "a rough start in PBEsol or PBEsol+U and an HSE06 relaxation of the other state, in VASP (160 atoms): 1,795 s on 16 vCPUs (AMD EPYC)."]}